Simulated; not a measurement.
{"formula": "TiFe2", "space_group": "P6_3/mmc", "property": "phonon-limited electrical resistivity", "method": {"name": "An attempt at harmonic phonons and their coupling to each spin's electrons by linear response in PBEsol, without spin–orbit coupling, and then at the Boltzmann equation with the spins held as they came out, whose result our own script scales to the converged plasma energies", "program": "dft"}, "notes": ["Magnons and disorder of the spins are left out. They add to the resistivity and mix the two spins' currents, the more so the nearer the ordering temperature is, which isn't calculated here.", "These numbers are for spins that are held in order, which can itself make directions differ. If the real crystal orders only below 300 K, or not at all, then at 300 K its current isn't polarised, and any disordered moments may scatter more than the phonons do.", "It's in PBEsol since we don't run r²SCAN's linear response on magnets.", "The remaining notes are on the crystal's structure and ground state.", "A real form can lie above another if it is made at high pressure or temperature. DFT can also misrank two forms, as r²SCAN puts rutile above anatase, and hcp Co above bcc.", "r²SCAN puts the magnetic metals Cr, Fe and Co too low in energy beside many of their compounds, so one that has been made can seem unstable, most of all where that element is among its competing phases.", "r²SCAN can give a metal moments that are too large, or that the real one lacks, and can choose the wrong order."], "caution": "Some of these results are doubtful; see the notes after them.", "structure": {"cell": {"a": 4.844, "c": 7.852}, "sites": [["Ti", "4f", "1/3", "2/3", 0.0604], ["Fe", "2a", 0, 0, 0], ["Fe", "6h", 0.8311, 0.6622, 0.25]], "relaxed_in": "r²SCAN", "starting_structure": "a measured one from the Crystallography Open Database"}, "values": {"resistivity_300K_microohm_cm": null}, "measured": ["The measured Néel temperature is 278 K (quoted by Nomoto et al., arXiv:2404.02437, 2024)."], "ground_state": {"method": "r²SCAN", "program": "dft", "energy_above_hull_meV_per_atom": 7, "magnetic_order": "ferrimagnetic"}, "notes_on_the_results": {"notes": ["No value is given. PBEsol loses or turns 73% of its moments, so the response would be of another state than the ground state's. Either state may be the real one.", "The run's numbers follow all the same. They may be far off.", "The DFT code relaxed the crystal again in PBEsol, starting from the ground state's magnetic order, where its volume is 10.8% smaller. The moments within its atoms' spheres are 73% below the ground state's, and its net moment is 1.08 μB per formula unit, against the ground state's 3.42. Linear response gave its harmonic phonons and their coupling to each spin's electrons, on a mesh that stands for a supercell 14 Å wide.", "With the spins held as they came out, the Boltzmann equation gives a perfect crystal 90.7 μΩ cm from phonons at 300 K, as the inverse of its mean conductivity. It is 125 in the plane of a and b, and 58.4 along c. The mean free path, weighted by the current, is 2.78 nm. That is so short that a real crystal's resistivity would begin to saturate.", "Carriers, in PBEsol: those of the majority spin have a plasma energy of 1.45 eV and 0.27 states per eV per atom, with λ = 0.25 and λ_tr = 0.25. Those of the minority have a plasma energy of 2.17 eV and 0.87 states per eV per atom, with λ = 1.14 and λ_tr = 1.14. λ_tr counts each collision by how much it turns the current.", "By Ziman's formula, each spin's conductivity goes as its plasma energy squared over λ_tr. If only phonons scatter, and no collision flips a spin, the current's spin polarisation is then +35% in the mean over directions, and runs from +24% to +44% with the direction.", "By Drude's formula, the resistivity is scaled from the plasma energies on the Fermi surface's mesh to the converged ones. On half as many points along each axis of that mesh, it differs by up to 2%. For a spin that carries much of the current, the density of states on the mesh for the Fermi surface is 4% below the converged one, so λ is probably about as much too low. The phonons' own mesh wasn't refined. At q = (0.5, 0, 0) and q = (0.5, 0, 0.5) in the reciprocal axes of the cell that is given, where a distortion would double the primitive cell, the phonons are merely interpolated, so an instability there could be missed.", "The remaining notes are on the crystal's structure and ground state.", "The crystal lies 7 meV per atom above another structure of this formula, one built by analogy in space group Fd-3m."], "on_the_method": {"known_error": "It leaves out magnons and disorder of the spins, and in our tests it gave 0.24 to 0.79 times the measured resistivities of seven magnets that are ordered at 300 K, and Fe's current a polarisation of 21%, against 77% measured in a film (arXiv:2412.20531). Those runs had passed the checks that this one failed."}}, "run_times": {"this_property": ["PBEsol single point, 2 runs (12 atoms, spin-polarised): 7 s (75 k-points) and 27 s (847 k-points) on 4 vCPUs.", "PBEsol relaxation (12 atoms, 320 k-points, spin-polarised, 8 steps): 19 s on 16 vCPUs (AMD EPYC).", "PBEsol DFPT electron–phonon coupling with its ground state and Boltzmann resistivity (12 atoms, 144 k-points, 18-point q-mesh, 3,888-point fine k- and q-mesh, spin-polarised): 46 min on 60 vCPUs (Intel Xeon).", "Together these used 46 vCPU-hours."]}}